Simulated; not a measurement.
{"material": "amorphous SiO₂/largely crystalline HfO₂ with an oxide layer of 75% Ge and 25% Mg", "family": "dipole layers between amorphous silica and largely crystalline hafnia", "design": {"dopant": "Mg", "codopant": "Ge", "share": 75}, "added_cations_1e14_per_cm2": {"Ge": 5.44, "Mg": 1.81}, "method": "Learned potentials made this structure. NEP89 quenched the two films, and PET-MAD relaxed them, and then, with every mass set to 25 u, melted the middle of the stack at 5000 K, held it at 3200 K for 4.5 ps, cooled it to 1400 K in 9 ps and then to 100 K, and relaxed it. r²SCAN at 500 eV (PAW, Γ point, dipole correction) then relaxed it for up to 12 steps, towards 0.12 eV/Å. Atoms tagged 0 stayed where the potentials put them, and those tagged 2 moved as one body. The undoped stacks' and crystalline oxides' values were calculated beforehand in the DFT code, with the same PAW files. A threshold shift is the vacuum step of a blank, which is the same stack with a layer of HfO₂, less this stack's.", "check_against_measurements": "This method missed its check: for six elements, differences between mean shifts were 0.32 V off, where 0.25 was allowed and predicting no change gives 0.44. That supports a large change's direction, and not its size. The other quantities are unchecked. No measured shift was compared for Ge.", "limits": "There is no silicon channel, gate metal or fixed charge, and the layer was put at the interface by hand. The potentials have no explicit long-range electrostatics. PET-MAD's energies favour large dipoles more than r²SCAN's do, so it probably exaggerates differences between layers. The slab's free faces can set its gap. The melt's height is fixed by an assumed volume for each oxide, which the added thickness mostly repeats.", "note": "This is one small glass. Its step scatters from glass to glass by 0.6 to 1.2 V, depending on the layer, so only the mean of many is a prediction. A state's shares are as the DFT code divides it among the atoms, and another division would give other shares.", "zero_of_the_shifts": "The blank only adds HfO₂ to HfO₂, which should shift nothing, yet its vacuum step lies 0.26 ± 0.05 V from that of the stack with no layer, for an unknown cause. So the zero of these shifts is unsure by about that much, and those from the blank were mostly more negative than the measured ones. This layer's mean shift is negative from the blank and positive from the stack with no layer, so the calculation doesn't show which way it moves a threshold.", "threshold_shift_of_all_cells_V": {"mean": -0.193, "standard_error": 0.07, "cells": 127, "mean_from_the_stack_with_no_layer": 0.063}, "r2SCAN": {"vacuum_step_hafnia_less_silica_eV": -1.085, "slab_gap_eV": 4.129, "highest_filled_state_shares": {"Si": 0.0, "O": 0.95, "Hf": 0.05, "Ge": 0.0, "Mg": 0.0}, "lowest_empty_state_shares": {"Si": 0.08, "O": 0.59, "Hf": 0.13, "Ge": 0.17, "Mg": 0.04}, "threshold_shift_V": -0.937, "largest_force_left_eV_per_angstrom": 0.099, "dopants": {"Ge": {"effective_coordination_number": 4.17, "oxygen_bond_angstrom": 1.781, "share_of_its_oxygens_on_Si": 0.26, "share_of_its_oxygens_on_Hf": 0.61}, "Mg": {"effective_coordination_number": 3.85, "oxygen_bond_angstrom": 2.052, "share_of_its_oxygens_on_Si": 0.25, "share_of_its_oxygens_on_Hf": 0.62}}, "Si_O_Si_bridges": 43, "oxygens_on_one_Si": 10, "O_O_bonds": 0}, "structure_from_the_learned_potentials": {"cell_angstrom": [10.5, 10.5, 29.0], "elements": "Si O Si O Si O Si Si O O O Si O Si O O O Si O O O O Si O Si O O O O Si O O O O O O Si Si Si Si Si O O O O O Si O O O O O O O O O Si O O O Si Si O O O Si O Si O O Si Si O O Hf Hf O O Hf O Hf O O O O Hf Hf O Hf O Hf O O Hf O O O O O Hf O Hf O O O O Hf O O O O Hf O O Hf O O Hf Hf O O Hf O Hf Hf O Hf O O O Hf O O O Hf O O O O O O Hf Hf O O O O Ge O Ge Mg O O O Ge O Ge O O O O Ge Ge O Mg O", "tags": "0101000011111101111111011001100100101110100001111000001000010100110100101212211221211221122211122111212111112212111122111222121212212212221212221111111111111111111111", "positions_angstrom": [[3.743, 9.258, 7.382], [5.713, 2.334, 10.9], [0.996, 9.025, 6.54], [3.316, 1.585, 11.025], [5.669, 6.847, 7.548], [3.729, 0.395, 7.595], [1.188, 6.043, 6.221], [9.689, 3.949, 5.99], [7.811, 5.81, 13.064], [1.811, 7.594, 13.227], [9.754, 4.35, 12.069], [8.666, 1.541, 9.442], [1.12, 8.113, 10.675], [2.156, 4.829, 10.847], [6.398, 7.084, 8.973], [8.39, 7.11, 17.259], [6.365, 0.849, 13.041], [8.466, 3.973, 11.189], [0.746, 4.861, 9.972], [0.346, 1.984, 11.694], [7.612, 3.113, 12.367], [0.313, 3.146, 14.246], [3.985, 4.706, 6.342], [5.18, 4.096, 13.102], [5.977, 0.483, 14.601], [5.349, 4.508, 5.417], [6.988, 3.467, 7.25], [8.911, 3.084, 9.918], [2.357, 1.585, 13.314], [10.188, 5.199, 8.655], [9.614, 4.097, 7.617], [1.035, 9.979, 12.566], [8.946, 6.193, 8.94], [3.477, 3.138, 6.581], [3.402, 4.011, 10.222], [4.702, 2.614, 8.662], [6.873, 1.668, 11.78], [5.663, 8.008, 14.21], [4.247, 2.607, 10.215], [4.295, 1.884, 7.278], [0.376, 3.312, 12.65], [2.595, 9.152, 6.233], [4.532, 5.652, 7.593], [8.241, 4.316, 5.284], [0.747, 9.041, 8.151], [1.807, 4.04, 12.272], [3.128, 6.663, 13.036], [7.853, 7.539, 11.033], [3.187, 5.528, 14.235], [8.18, 1.117, 6.246], [0.695, 7.567, 5.874], [9.844, 1.242, 8.255], [0.072, 10.287, 6.052], [0.232, 5.026, 5.403], [1.65, 0.048, 10.03], [2.716, 5.594, 5.817], [6.854, 4.629, 6.099], [5.634, 1.477, 6.466], [7.288, 1.22, 8.657], [8.094, 0.957, 10.929], [9.772, 1.103, 6.604], [8.191, 7.355, 12.612], [5.046, 8.304, 7.045], [3.22, 8.6, 8.775], [7.413, 5.035, 10.577], [7.622, 6.486, 9.842], [6.85, 6.189, 6.609], [1.723, 9.047, 9.452], [0.929, 5.877, 7.832], [10.278, 2.436, 5.806], [0.765, 8.391, 12.274], [7.044, 1.832, 7.161], [1.619, 0.871, 19.726], [3.01, 3.037, 21.703], [6.468, 0.457, 19.193], [1.761, 6.529, 23.289], [5.864, 4.783, 23.713], [0.142, 6.536, 18.413], [3.094, 9.953, 19.63], [0.614, 4.78, 23.716], [1.761, 3.031, 23.289], [9.556, 1.354, 20.058], [8.259, 3.03, 21.704], [6.515, 6.947, 18.976], [4.536, 7.493, 13.135], [9.673, 8.279, 22.185], [7.011, 3.031, 23.29], [4.432, 8.287, 20.076], [2.11, 2.865, 19.554], [0.616, 8.28, 23.71], [4.423, 8.283, 22.185], [5.538, 10.033, 21.9], [4.823, 4.931, 20.063], [3.495, 5.948, 16.293], [5.151, 5.002, 17.181], [0.616, 1.281, 23.712], [8.258, 6.534, 21.703], [0.218, 8.081, 15.834], [9.805, 5.22, 16.007], [1.713, 6.575, 19.713], [3.057, 4.784, 23.662], [8.495, 6.515, 19.389], [0.287, 6.528, 21.9], [0.251, 10.002, 17.471], [3.358, 6.547, 18.537], [5.694, 6.929, 15.448], [3.7, 1.113, 16.751], [9.383, 8.263, 20.045], [0.289, 3.031, 21.899], [3.007, 10.03, 21.702], [6.913, 2.33, 19.102], [9.674, 4.779, 22.186], [0.479, 3.192, 18.424], [9.385, 4.826, 20.103], [6.971, 5.626, 16.621], [1.781, 4.716, 20.137], [8.308, 1.285, 23.661], [1.76, 10.03, 23.287], [10.277, 10.038, 19.431], [5.395, 0.366, 17.643], [7.332, 0.474, 15.46], [9.674, 1.282, 22.186], [5.865, 1.281, 23.715], [7.009, 6.532, 23.288], [8.906, 3.088, 19.093], [3.058, 8.281, 23.66], [0.447, 3.58, 16.348], [3.058, 1.283, 23.655], [8.284, 10.313, 18.379], [8.305, 4.782, 23.658], [4.423, 4.782, 22.186], [2.728, 7.708, 16.29], [8.309, 8.282, 23.662], [8.258, 10.033, 21.704], [8.982, 0.485, 16.503], [5.537, 3.032, 21.901], [3.008, 6.532, 21.703], [5.866, 8.284, 23.712], [1.931, 2.074, 15.998], [0.285, 10.03, 21.9], [4.552, 0.881, 20.09], [4.426, 1.281, 22.184], [7.012, 10.032, 23.29], [5.537, 6.533, 21.898], [7.749, 4.68, 18.231], [7.156, 8.202, 13.528], [1.988, 4.786, 16.642], [1.629, 9.074, 16.482], [3.598, 2.614, 18.182], [1.76, 0.87, 11.613], [5.4, 3.638, 18.663], [2.877, 9.948, 17.641], [4.836, 1.522, 15.149], [2.908, 6.12, 11.496], [1.344, 1.006, 14.635], [10.21, 0.559, 14.933], [10.062, 6.765, 16.734], [5.28, 9.513, 14.66], [2.333, 10.17, 15.267], [1.491, 8.673, 19.766], [7.19, 4.275, 15.197], [6.752, 4.466, 13.552], [4.893, 6.612, 19.491], [9.162, 2.367, 17.05], [3.394, 3.493, 13.51], [9.753, 7.851, 12.707]]}, "structure_after_r2SCAN": {"cell_angstrom": [10.5, 10.5, 29.0], "elements": "Si O Si O Si O Si Si O O O Si O Si O O O Si O O O O Si O Si O O O O Si O O O O O O Si Si Si Si Si O O O O O Si O O O O O O O O O Si O O O Si Si O O O Si O Si O O Si Si O O Hf Hf O O Hf O Hf O O O O Hf Hf O Hf O Hf O O Hf O O O O O Hf O Hf O O O O Hf O O O O Hf O O Hf O O Hf Hf O O Hf O Hf Hf O Hf O O O Hf O O O Hf O O O O O O Hf Hf O O O O Ge O Ge Mg O O O Ge O Ge O O O O Ge Ge O Mg O", "tags": "0101000011111101111111011001100100101110100001111000001000010100110100101212211221211221122211122111212111112212111122111222121212212212221212221111111111111111111111", "positions_angstrom": [[3.743, 9.258, 7.382], [5.767, 2.374, 10.849], [0.996, 9.025, 6.54], [3.379, 1.572, 10.991], [5.669, 6.847, 7.548], [3.729, 0.395, 7.595], [1.188, 6.043, 6.221], [9.689, 3.949, 5.99], [7.804, 5.858, 13.042], [1.824, 7.648, 13.16], [9.74, 4.388, 11.987], [8.673, 1.55, 9.425], [1.098, 8.142, 10.646], [2.168, 4.848, 10.803], [6.398, 7.084, 8.973], [8.37, 7.115, 17.074], [6.34, 0.816, 12.928], [8.438, 3.987, 11.15], [0.756, 4.848, 9.943], [0.384, 2.043, 11.526], [7.627, 3.115, 12.34], [0.253, 3.098, 14.112], [3.985, 4.706, 6.342], [5.172, 4.142, 12.976], [5.935, 0.498, 14.483], [5.349, 4.508, 5.417], [6.988, 3.467, 7.25], [8.861, 3.11, 9.868], [2.335, 1.608, 13.208], [10.188, 5.199, 8.655], [9.614, 4.097, 7.617], [1.002, 10.032, 12.482], [8.946, 6.193, 8.94], [3.477, 3.138, 6.581], [3.418, 4.015, 10.213], [4.702, 2.614, 8.662], [6.902, 1.674, 11.727], [5.639, 8.04, 14.113], [4.282, 2.626, 10.21], [4.295, 1.884, 7.278], [0.368, 3.336, 12.531], [2.595, 9.152, 6.233], [4.532, 5.652, 7.593], [8.241, 4.316, 5.284], [0.747, 9.041, 8.151], [1.805, 4.085, 12.232], [3.128, 6.708, 12.94], [7.877, 7.567, 10.999], [3.19, 5.555, 14.109], [8.18, 1.117, 6.246], [0.695, 7.567, 5.874], [9.844, 1.242, 8.255], [0.072, 10.287, 6.052], [0.232, 5.026, 5.403], [1.698, 0.067, 9.968], [2.716, 5.594, 5.817], [6.854, 4.629, 6.099], [5.634, 1.477, 6.466], [7.288, 1.22, 8.657], [8.142, 0.96, 10.909], [9.772, 1.103, 6.604], [8.193, 7.397, 12.582], [5.046, 8.304, 7.045], [3.22, 8.6, 8.775], [7.376, 5.056, 10.573], [7.623, 6.496, 9.838], [6.85, 6.189, 6.609], [1.731, 9.054, 9.438], [0.929, 5.877, 7.832], [10.278, 2.436, 5.806], [0.75, 8.437, 12.238], [7.044, 1.832, 7.161], [1.591, 0.83, 19.561], [2.986, 2.982, 21.506], [6.436, 0.418, 18.964], [1.737, 6.474, 23.092], [5.84, 4.729, 23.516], [0.108, 6.484, 18.222], [3.067, 9.915, 19.445], [0.59, 4.725, 23.519], [1.738, 2.976, 23.092], [9.521, 1.308, 19.865], [8.235, 2.976, 21.507], [6.479, 6.871, 18.728], [4.536, 7.535, 13.015], [9.649, 8.224, 21.988], [6.987, 2.977, 23.093], [4.417, 8.234, 19.871], [2.059, 2.828, 19.376], [0.593, 8.225, 23.513], [4.4, 8.228, 21.988], [5.514, 9.978, 21.703], [4.789, 4.882, 19.873], [3.465, 5.93, 16.166], [5.109, 4.967, 17.037], [0.592, 1.227, 23.515], [8.234, 6.48, 21.506], [0.19, 8.078, 15.654], [9.817, 5.222, 15.801], [1.674, 6.523, 19.539], [3.033, 4.73, 23.465], [8.485, 6.458, 19.209], [0.263, 6.473, 21.703], [0.234, 9.981, 17.302], [3.317, 6.487, 18.363], [5.666, 6.945, 15.328], [3.654, 1.089, 16.566], [9.366, 8.207, 19.858], [0.265, 2.977, 21.702], [2.984, 9.976, 21.505], [6.871, 2.292, 18.872], [9.65, 4.725, 21.989], [0.446, 3.176, 18.254], [9.377, 4.78, 19.922], [6.915, 5.653, 16.515], [1.733, 4.673, 19.985], [8.284, 1.23, 23.464], [1.736, 9.975, 23.09], [10.252, 9.991, 19.252], [5.353, 0.329, 17.426], [7.29, 0.497, 15.331], [9.65, 1.227, 21.989], [5.842, 1.227, 23.518], [6.986, 6.477, 23.091], [8.873, 3.048, 18.913], [3.034, 8.227, 23.463], [0.403, 3.567, 16.182], [3.034, 1.228, 23.458], [8.256, 10.272, 18.191], [8.281, 4.728, 23.461], [4.4, 4.728, 21.989], [2.697, 7.691, 16.149], [8.285, 8.227, 23.465], [8.234, 9.978, 21.507], [8.954, 0.466, 16.337], [5.514, 2.977, 21.704], [2.985, 6.477, 21.506], [5.843, 8.23, 23.515], [1.878, 2.051, 15.852], [0.261, 9.976, 21.703], [4.545, 0.822, 19.896], [4.402, 1.227, 21.987], [6.988, 9.977, 23.094], [5.513, 6.479, 21.701], [7.774, 4.657, 18.048], [7.137, 8.254, 13.463], [1.986, 4.73, 16.468], [1.603, 9.056, 16.311], [3.552, 2.561, 18.016], [1.782, 0.909, 11.53], [5.336, 3.571, 18.479], [2.842, 9.934, 17.462], [4.796, 1.562, 14.981], [2.898, 6.166, 11.406], [1.288, 0.993, 14.487], [10.156, 0.53, 14.762], [10.033, 6.76, 16.549], [5.231, 9.535, 14.574], [2.29, 10.152, 15.088], [1.473, 8.622, 19.579], [7.152, 4.276, 15.114], [6.733, 4.501, 13.475], [4.864, 6.558, 19.291], [9.143, 2.335, 16.881], [3.401, 3.495, 13.446], [9.75, 7.894, 12.683]]}, "run_times": ["melt and quench of 2 cells with the learned potential PET-MAD, 64 runs (166 atoms): 1,960 to 6,501 s each on 4 vCPUs (AMD EPYC, Intel Xeon).", "r²SCAN relaxation, 128 runs (166 atoms): 92 to 930 s each on 16 vCPUs (AMD EPYC, Intel Xeon).", "HSE06 single point, 4 runs (166 atoms): 463 to 975 s each on 16 vCPUs (AMD EPYC, Intel Xeon)."]}